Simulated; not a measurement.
{"formula": "CmSbO4", "space_group": "P2_1/c", "property": "relaxed structure and formation energy", "method": {"name": "r²SCAN", "program": "dft", "known_error": "On compounds of Pa to Cm in our tests, with or without rVV10, it missed over 50 measured formation enthalpies by 0.07 to 0.08 eV per atom and 147 volumes by 2.2% on average."}, "notes": ["DFT took every step of the relaxation. No distortion of lower symmetry was looked for, except any that an order of spins or orbitals brings, so the crystal may be unstable against one.", "The values with spin–orbit coupling rest on a further run, with no atom moved and the spins started along c. All the others leave it out. With Pa to Cm we haven't tested the coupling's effect on the formation energy against measurement, and it can differ much between functionals and between programs.", "The hull is built from a list of measured and predicted phases of these elements, in the same method. Most of those were relaxed by a learned potential and then loosely by DFT, which in a few left the potential's cell as it was.", "In our tests the cohesive energies of Th to Cm missed by up to 1 eV per atom.", "The density takes Cm's mass number as 247.", "A label such as O1 counts that element's sites, in the structure's order.", "Rough estimates, from structures that learned potentials relaxed, put some other structures of this formula higher, and DFT didn't calculate them.", "Nearly all the compounds of Cm from which the hull is built are copies of like elements' compounds, so a missing competing phase is likelier than usual.", "Curium has no stable isotope, so this crystal is radioactive.", "The gap in r²SCAN is typically 20 to 30% too narrow, by our tests.", "With spin–orbit coupling a gap in r²SCAN is usually too narrow, so it needn't be nearer the real one than the gap without.", "r²SCAN can choose the wrong magnetic order, or give one to a crystal that really has none."], "values": {"formation_energy_eV_per_atom": -2.48, "energy_above_hull_meV_per_atom": 0, "cohesive_energy_eV_per_atom": 5.43, "band_gap_eV": 1.86, "gap_is_direct": false, "least_direct_gap_eV": 1.88, "density_g_per_cm3": 9.07, "volume_Å3_per_atom": 13.21, "magnetic_order": "antiferromagnetic", "kind_of_order_is_decided_in_this_method": true, "net_moment_μB_per_formula_unit": 0.0, "formation_energy_with_spin_orbit_eV_per_atom": -2.46, "band_gap_with_spin_orbit_eV": 1.47, "dimensions_of_bonding": 3, "is_polar": false, "nearest_neighbours_Å": {"Sb–O": 1.94, "Cm–O": 2.3}, "neighbours": {"Cm": "8 O at 2.30 to 2.90 Å", "Sb": "6 O at 1.94 to 2.02 Å [SbO₆ octahedron, angles 79 to 99°]", "O1": "1 Sb at 2.01 Å and 3 Cm (1 at 2.31, 1 at 2.35 and 1 at 2.57 Å)", "O2": "1 Sb at 1.94 Å and 3 Cm (1 at 2.30, 1 at 2.43 and 1 at 2.90 Å)", "O3": "2 Sb at 2.00 and 2.02 Å (144° apart) and 1 Cm at 2.42 Å", "O4": "2 Sb at 1.98 and 2.02 Å (136° apart) and 1 Cm at 2.68 Å"}, "shortest_distances_of_other_pairs_Å": {"Cm–Sb": 3.53, "Sb–Sb": 3.7, "Cm–Cm": 3.83}, "lowest_mixture_of_other_formulas": [{"formula": "CmSb3O9", "space_group": "Cmcm", "share_of_atoms": 0.542, "formation_energy_eV_per_atom": -1.934, "structure_is_by_analogy": true}, {"formula": "Cm3SbO7", "space_group": "Cmcm", "share_of_atoms": 0.458, "formation_energy_eV_per_atom": -3.004, "structure_is_by_analogy": true}], "energy_above_that_mixture_meV_per_atom": -56}, "structure": {"cell": {"a": 7.692, "b": 5.486, "c": 7.631, "beta": 100.15}, "sites": [["Cm", "4e", 0.149, 0.2247, 0.3966], ["Sb", "4e", 0.3376, 0.7321, 0.1981], ["O", "4e", 0.1191, 0.5259, 0.1748], ["O", "4e", 0.1759, 0.0009, 0.1275], ["O", "4e", 0.3321, 0.6369, 0.9444], ["O", "4e", 0.4387, 0.0888, 0.7986]], "relaxed_in": "r²SCAN", "before_relaxation": {"source": "a guess, made by putting other elements into another crystal's structure, with its cell estimated from like compounds, by learned potentials and a fit to DFT's volumes", "space_group": "P2_1/c", "cell": {"a": 7.653, "b": 5.487, "c": 7.649, "beta": 99.89}, "sites": [["Cm", "4e", 0.1476, 0.2264, 0.3945], ["Sb", "4e", 0.3362, 0.732, 0.1953], ["O", "4e", 0.1174, 0.5221, 0.1728], ["O", "4e", 0.1729, 0.0026, 0.125], ["O", "4e", 0.3296, 0.6289, 0.9414], ["O", "4e", 0.4361, 0.091, 0.8033]]}}, "notes_on_the_results": {"notes": ["Through its 8 O, Cm shares edges with 6 Cm and 4 Sb, and corners with 2 Sb. Through its 6 O, Sb shares edges with 4 Cm, and corners with 2 Cm and 4 Sb (Sb–O–Sb 136 to 144°).", "The formation energy is relative to antiferromagnetic distorted double hcp Cm, rhombohedral Sb and O₂ molecules.", "The relaxed crystal is itself among the listed phases, one built by analogy with a form of SmSbO₄.", "The band gap is indirect, from the zone-boundary point k = (0.5, 0, 0) to Γ. The least direct gap lies at Γ. Here k is in the reciprocal axes of the conventional cell."]}, "run_times": {"relaxation_and_ground_state": ["r²SCAN single point, 4 runs (24 atoms, 32 k-points, spin-polarised): from 69 s (light settings) to 2.1 min on 4 vCPUs (Intel Xeon), summing to 6.1 min.", "r²SCAN single point, 15 runs (spin-polarised): from 14 s (24 atoms, 36 k-points, light settings) to 86 s (24 atoms, 120 k-points) on 16 vCPUs (Intel Xeon), summing to 10 min.", "r²SCAN relaxation, 2 runs (24 atoms, spin-polarised): 2.1 min (32 k-points, 7 steps) and 3.8 min (120 k-points, 4 steps) on 16 vCPUs (Intel Xeon).", "r²SCAN single point with band energies, 3 runs (24 atoms, spin-polarised): from 36 s (24 k-points, bands at 17 k-points) to 2.3 min (120 k-points, bands at 51 k-points) on 16 vCPUs (Intel Xeon), summing to 5.0 min.", "r²SCAN+SOC single point with band energies, 2 runs (24 atoms, 24 k-points): 6.5 min (bands at 17 k-points) and 17 min (with a search for the band edges over many further k-points) on 16 vCPUs (Intel Xeon).", "Together these used 12 vCPU-hours."]}}